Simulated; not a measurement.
{"title": "HF breaking the Si–O back bond of (*O)₂SiF₂, with a second HF as the proton's relay, on amorphous SiO₂ with 1.4 free OH per nm² (after 1 HF), at site 2", "sort": "cleavage of a back bond", "process": "chemical etching, by neutral molecules or atoms in a vacuum, with no ions, light or solvent", "equation": "(*O)₂SiF₂ + HF(g) + HF(g) → (*O)SiF₃ + *OH + HF(g)", "notation": "A star marks an atom that is bound to the rest of the solid, a dot a dangling bond, and (g) one molecule or atom in the gas.", "surface": "amorphous SiO₂ with 1.4 free OH per nm². On the reacting Si atom, F took the place of OH. The surface had already been through (*O)₃SiF + HF(g) → (*O)₂SiF₂ + *OH. Each earlier step gave the lowest such product that a search found, whatever its barrier. The values are those of this slab's site 2 alone, and a glass's other sites can differ widely, even with the same formula.", "molecules": ["HF, hydrogen fluoride"], "series": [{"series": "A molecule breaks one of a surface atom's bonds (the etchant: HF; the surface: amorphous SiO₂ with 1.4 free OH per nm²; the site: 2; the bond: to *O (a back bond); the atom's end groups: F₂; the atom's bonds to the solid: 2; the earlier steps: 1 × HF)", "what_changes": "the proton's relay", "here": "HF"}, {"series": "A molecule breaks one of a surface atom's bonds (the etchant: HF; the proton's relay: HF; the atom's end groups: F₂; the atom's bonds to the solid: 2; the earlier steps: 1 × HF; the kind of bond: one to the solid)", "what_changes": "the surface and its site, and where an atom has unlike bonds the one that breaks", "here": "amorphous SiO₂ with 1.4 free OH per nm²; site 2; (*O)₂SiF₂; bond to *O (a back bond)"}, {"series": "A molecule breaks one of a surface atom's bonds (the etchant: HF; the proton's relay: HF; the surface: amorphous SiO₂ with 1.4 free OH per nm²; the site: 2; the atom's end groups at first: F; the kind of bond: one to the solid; the earlier steps' gas: HF)", "what_changes": "the number of earlier steps on that atom", "here": "1, (*O)₂SiF₂, bond to *O (a back bond)"}], "method": {"slab": "The slab was cut from a glass that the learned potential PET-MAD-S 1.6 quenched from the melt, and that r²SCAN+rVV10 relaxed to zero stress. Its lower part is held, and the cut bonds there are capped with H or OH. That potential chose which silanols to condense, and annealed the top, and r²SCAN+rVV10 then chose among several forms. For this record DFT relaxed all but the 34 held atoms of the slab's 96 (Si₂₉H₈O₅₇F₂), in a periodic cell of 12.05 by 12.04 Å at 91° (1.45 nm²) that is 25 Å high. The cell's sides and the held atoms' places were set beforehand, with our DFT code, another plane-wave PAW code.", "dft": "Plane-wave PAW DFT in VASP 6.6.1, with a cutoff of 500 eV, the Γ point alone, Gaussian smearing of 0.01 eV and a dipole correction. Each gas is one molecule in a box, at the same cutoff. The PAW datasets are VASP's F_GW_new, H_GW, O_GW_new and Si, whose projectors are applied in real space on slabs. Structures were converged on r²SCAN+rVV10's own forces, to 0.03 eV/Å unless a doubt says otherwise, by our optimiser, in which a learned potential only chooses the next point. Each energy is then a single point from a fresh start, with its total moment held at a whole number. Where a closed shell on a slab had orbitals that polarise easily, or a narrow gap, a start with opposed moments was tried too, and a triplet if that won, if the gap was narrow or, in r²SCAN+rVV10, if one atom had filled and empty levels close together. A molecule with a small gap was tried at other total moments. Other methods began from r²SCAN+rVV10's moments, and on a slab kept an open shell's total. The lowest state is given, and that search can miss a lower one. The values in HSE06-D3(BJ), rev-vdW-DF2 and RPBE are such single points on r²SCAN+rVV10's structures, and not those methods' own minima or saddles. RPBE has no dispersion term, so can put a state that dispersion binds, as it does a large adsorbed molecule, far too high. Short launches in RPBE start each run, seed its spins, and print the charges of r²SCAN+rVV10's orbitals, which they then hold still. Their energies and forces, of which VASP can warn, aren't used. HSE06's exact exchange is on VASP's coarser grid (PRECFOCK = Fast), which by an estimate puts about 1% of such cases off by 0.02 to 0.05 eV, or over 10% of a small value.", "search": "Paths were searched with the potential PET-MAD (PET-MAD-S 1.6, learned from r²SCAN without spin), with D3(BJ) added. From 2 choices of reacting atoms it relaxed 179 poses with the bonds half made, tried to climb from 26 of them to saddles, and drove the bonds from 16 other starts, and found 28 paths, repeats included. 5 of the lowest paths were then tried in DFT. The record gives one that runs downhill from the gas if there is one, and otherwise the lowest, preferring those without side reactions. Each saddle has a negative curvature in DFT, and was followed down on both sides. A lower path, or another reaction altogether, may exist. Any barrier between the gas and the path's start wasn't searched for in DFT. Beside those counts, a second search from 40 new starts, with another learned potential, offered DFT two further paths. The path that is given came from it. The lowest product was also sought by a second search, from new starts. Adsorbed forms were then sought again, by 236 relaxations on PET-MAD, this time also keeping those in which a proton passes to a base. DFT relaxed none of the new forms.", "clusters": "A value “on a cluster” is the slab's in HSE06-D3(BJ), plus the named method's less HSE06-D3(BJ)'s on H6F4O2Si2, which is cut from each structure around the reacting atoms, with H on its 4 cut bonds. A gas is its own cluster. Those runs are PySCF's, all-electron and scalar-relativistic (X2C), with density fitting and no counterpoise correction. The functionals are in x2c-TZVPPall with added diffuse functions, and the VV10 and rVV10 terms are evaluated on densities that were converged without them. CCSD(T) is on restricted Hartree–Fock orbitals in x2c-TZVPPall, with a frozen core, and without the empty natural orbitals that MP2 and HSE06 hardly fill. MP2 adds those orbitals and the step to x2c-QZVPPall with diffuse functions, without extrapolating. Whatever the cluster leaves out, such as most of a molecule's binding by dispersion, stays the hybrid's. As a test of the cut, the change from r²SCAN+rVV10 to HSE06-D3(BJ) in the barrier differs by 0.06 eV between cluster and slab, or 9% of that value. In six steps of deposition, ωB97M-V's values on a cluster lay a mean 0.07 eV (6%) from its values on the whole slab in our DFT code, mostly binding more, and 0.19 eV (25%) for one adsorption.", "zero_point_terms": "They are harmonic, from the vibrations of 10 atoms at and around the reacting bonds, with all the others held. DFT's are from central differences of 0.03 Å, which soften the turning of an X–H, so that a free H₂'s or HF's reads up to about 200i cm⁻¹. "}, "known_errors": ["Where 17 saddles from the same search were set against experiments, mostly for small molecules on silicon and metals, r²SCAN+rVV10's energy from the gas was off by 0.38 eV on average (70% of their mean size), and too low in 16. Against seven measured activation energies of eliminations from silanes, halodisilanes and germanes in the gas, r²SCAN+rVV10 with zero-point terms was off by 0.18 eV on average (8%), and missed our mark on the changes between like reactions (0.28 eV off, or about 100% of their mean size). On those molecules ωB97M-V (7%) and CCSD(T) (5%) met our marks. The highest step of one atom's removal didn't predict the measured activation energies of eight whole etches of Si and SiO₂, and missed our mark. Three of those, all by halogens or their atoms, had a stage for which no path to a stable product was found, and the other five were off by 0.8 eV on average (about 80%). These checks, and any counts of repeated searches, are from calculations in our DFT code, another code. The quickest 26 of 28 steps that were searched afresh in both codes had the same sort of outcome, though in one a search found only a part of the path. Their r²SCAN+rVV10 barriers and other energies differed by a mean 0.018 eV (under 2%), and by at most 0.05 eV but for two reaction energies (0.13 and 0.28 eV), whose searches probably found different products. The other 2 weren't compared.", "In a random 44 steps with a whole barrier, a harder search from another seed moved that by a mean 0.04 eV (3%), and lowered no highest saddle by over 0.05 eV, but in two it found only a barrier 0.3 or 0.5 eV (5 or 48%) higher. Of eight with a partial or stray path, it lowered one by 1.05 eV (75% of those barriers' mean). Of 11 with no barrier, it gave a saddle in one. ", "Energies are electronic ones, extrapolated to no smearing, with no zero-point, thermal or entropy terms and no spin–orbit coupling. They hold for this slab and coverage, and the slab's size wasn't varied for this case.", "A lower adsorbed form may still lie nearby. ", "A surface that earlier steps prepared may not be in its lowest form. "], "doubts": ["This is one patch of 1.5 nm² of one glass, whose sites differ from each other and from other patches'. It has strained small rings, and hollows about 5 Å deep. Its two silanols are a vicinal pair, with no hydrogen bond. One top Si is strongly flattened, and may be unusually reactive."], "reacting_bonds": {"mechanism_searched": "The reacting Si atom gains F, and the O atom from which it parts gains H. The proton goes by way of a second HF, which takes it and gives up one of its own.", "site_and_mechanism": "by a relay", "bonds_to_form": ["Si72–F97", "F99–H98", "O70–H100"], "bonds_to_break": ["F97–H98", "F99–H100", "Si72–O70"]}, "outcome": "One saddle was found on the path.", "values": [{"quantity": "barrier", "definition": "The energy of the saddle less that of the adsorbed complex. The path itself starts 0.20 eV above the latter, and no barrier between those two was calculated.", "eV": {"r²SCAN+rVV10": 0.6, "CCSD(T) on a cluster": 0.89, "HSE06-D3(BJ)": 0.72, "rev-vdW-DF2": 0.61, "RPBE": 0.84, "ωB97M-V on a cluster": 0.75}, "agreement": "The slab's 3 methods with dispersion span 0.12 eV, or 20% of r²SCAN+rVV10's value.", "zero_point_term_to_add_eV": {"r²SCAN+rVV10": -0.09}}, {"quantity": "saddle's energy from the gas", "definition": "The energy of the saddle less that of the reactants apart. It's negative where the saddle lies below the gas's level.", "eV": {"r²SCAN+rVV10": -0.36, "CCSD(T) on a cluster": 0.09, "HSE06-D3(BJ)": -0.12, "rev-vdW-DF2": -0.26, "RPBE": 0.49, "ωB97M-V on a cluster": -0.08}, "agreement": "The slab's 3 methods with dispersion agree on the sign, and span 0.24 eV, or 67% of r²SCAN+rVV10's value. RPBE, without dispersion, has the opposite sign to r²SCAN+rVV10. CCSD(T) on a cluster has the opposite sign to r²SCAN+rVV10.", "zero_point_term_to_add_eV": {"r²SCAN+rVV10": 0.07}}, {"quantity": "reverse barrier", "definition": "The energy of the saddle less that of the path's end.", "eV": {"r²SCAN+rVV10": 0.58, "CCSD(T) on a cluster": 0.87, "HSE06-D3(BJ)": 0.67, "rev-vdW-DF2": 0.54, "RPBE": 0.74, "ωB97M-V on a cluster": 0.74}, "agreement": "The slab's 3 methods with dispersion span 0.13 eV, or 22% of r²SCAN+rVV10's value.", "zero_point_term_to_add_eV": {"r²SCAN+rVV10": -0.11}}, {"quantity": "adsorption energy", "definition": "The energy of the adsorbed complex less that of the reactants apart. It's negative where the gas binds, before it reacts. Only places near the reacting sites were searched.", "eV": {"r²SCAN+rVV10": -0.96, "CCSD(T) on a cluster": -0.79, "HSE06-D3(BJ)": -0.84, "rev-vdW-DF2": -0.87, "RPBE": -0.35, "ωB97M-V on a cluster": -0.83}, "agreement": "The slab's 3 methods with dispersion agree on the sign, and span 0.12 eV, or 12% of r²SCAN+rVV10's value. RPBE, without dispersion, has the same sign as r²SCAN+rVV10.", "zero_point_term_to_add_eV": {"r²SCAN+rVV10": 0.17}}, {"quantity": "reaction energy", "definition": "The energy of the products apart less that of the reactants apart. It's negative where the step releases energy. The surface after was relaxed from this path's end, and may not be in its lowest form.", "eV": {"r²SCAN+rVV10": -0.42, "CCSD(T) on a cluster": -0.34, "HSE06-D3(BJ)": -0.33, "rev-vdW-DF2": -0.32, "RPBE": -0.12, "ωB97M-V on a cluster": -0.37}, "agreement": "The slab's 3 methods with dispersion agree on the sign, and span 0.10 eV, or 24% of r²SCAN+rVV10's value. RPBE, without dispersion, has the same sign as r²SCAN+rVV10.", "zero_point_term_to_add_eV": {"r²SCAN+rVV10": 0.08}}, {"quantity": "reaction energy to the lowest product found", "definition": "The same equation's energy, to the lowest product of a separate search over sites and conformers, which a learned potential proposed and DFT relaxed. No path to that product was calculated. This case's series take this value. Its route or site: by a relay. In it O60 is bonded to H100 and Si46; Si72 is bonded to F94, F97, F95 and O70; F97 is bonded to Si72; H100 is bonded to O60.", "eV": {"r²SCAN+rVV10": -0.57, "HSE06-D3(BJ)": -0.55, "rev-vdW-DF2": -0.57, "RPBE": -0.58}, "agreement": "The slab's 3 methods with dispersion agree on the sign, and span 0.02 eV, or 4% of r²SCAN+rVV10's value. RPBE, without dispersion, has the same sign as r²SCAN+rVV10."}, {"quantity": "reaction energy before anything leaves", "definition": "The energy of the path's end less that of the reactants apart.", "eV": {"r²SCAN+rVV10": -0.95, "CCSD(T) on a cluster": -0.78, "HSE06-D3(BJ)": -0.78, "rev-vdW-DF2": -0.8, "RPBE": -0.25, "ωB97M-V on a cluster": -0.82}, "agreement": "The slab's 3 methods with dispersion agree on the sign, and span 0.17 eV, or 18% of r²SCAN+rVV10's value. RPBE, without dispersion, has the same sign as r²SCAN+rVV10.", "zero_point_term_to_add_eV": {"r²SCAN+rVV10": 0.18}}, {"quantity": "desorption energy of what leaves", "definition": "The energy of the products apart less that of the path's end. It includes the surface's relaxation afterwards, and no barrier to it was searched for. In r²SCAN+rVV10 its surface after the step lies 0.15 eV above the lowest product found, so a better way to the gas may need up to that much less.", "eV": {"r²SCAN+rVV10": 0.53, "CCSD(T) on a cluster": 0.44, "HSE06-D3(BJ)": 0.45, "rev-vdW-DF2": 0.48, "RPBE": 0.13, "ωB97M-V on a cluster": 0.45}, "agreement": "The slab's 3 methods with dispersion agree on the sign, and span 0.08 eV, or 15% of r²SCAN+rVV10's value. RPBE, without dispersion, has the same sign as r²SCAN+rVV10.", "zero_point_term_to_add_eV": {"r²SCAN+rVV10": -0.1}}], "rate_constants": {"about": "log₁₀ of rates in s⁻¹ over one saddle at one site, by harmonic transition-state theory. Each takes its method's energies, and r²SCAN+rVV10's quantum vibrations of the atoms that the zero-point terms cover, with those under 50 cm⁻¹ raised to that. The spread is that of the methods with dispersion. It isn't the whole error, since tunnelling, other paths, anharmonic motion and the other atoms' entropy are left out. None is given where a barrier is too low for the theory, or from a molecule that the method binds by under 3kT. They haven't been checked against measurements, and aren't rates of growth or etching.", "tables": [{"of": "From the adsorbed complex over the saddle. The molecule can desorb instead, so this doesn't rank gases by how readily they react.", "rates": [{"celsius": 25, "log10_per_second": {"r²SCAN+rVV10": 3.4, "CCSD(T) on a cluster": -1.5, "HSE06-D3(BJ)": 1.4, "rev-vdW-DF2": 3.2, "RPBE": -0.8, "ωB97M-V on a cluster": 0.9}, "spread_in_decades": 4.9}, {"celsius": 250, "log10_per_second": {"r²SCAN+rVV10": 6.9, "CCSD(T) on a cluster": 4.1, "HSE06-D3(BJ)": 5.7, "rev-vdW-DF2": 6.7, "RPBE": 4.5, "ωB97M-V on a cluster": 5.4}, "spread_in_decades": 2.8}, {"celsius": 600, "log10_per_second": {"r²SCAN+rVV10": 8.7, "CCSD(T) on a cluster": 7.0, "HSE06-D3(BJ)": 8.0, "rev-vdW-DF2": 8.6, "RPBE": null, "ωB97M-V on a cluster": 7.8}, "spread_in_decades": 1.7}]}, {"of": "Backwards from the path's end over the saddle. The molecule can desorb instead, so this doesn't rank gases by how readily they react.", "rates": [{"celsius": 25, "log10_per_second": {"r²SCAN+rVV10": 4.1, "CCSD(T) on a cluster": -0.8, "HSE06-D3(BJ)": 2.7, "rev-vdW-DF2": 4.8, "RPBE": null, "ωB97M-V on a cluster": 1.4}, "spread_in_decades": 5.6}, {"celsius": 250, "log10_per_second": {"r²SCAN+rVV10": 7.3, "CCSD(T) on a cluster": 4.5, "HSE06-D3(BJ)": 6.5, "rev-vdW-DF2": 7.7, "RPBE": null, "ωB97M-V on a cluster": 5.8}, "spread_in_decades": 3.2}, {"celsius": 600, "log10_per_second": {"r²SCAN+rVV10": 9.0, "CCSD(T) on a cluster": 7.3, "HSE06-D3(BJ)": 8.5, "rev-vdW-DF2": 9.3, "RPBE": null, "ωB97M-V on a cluster": 8.1}, "spread_in_decades": 2.0}]}]}, "notes": ["Where two minima follow each other on the path, the saddle between them wasn't located. They can differ in conformation or in bonding.", "Si72–O70 parted between intermediate 1 and the path's end, along a rough scan that rose by 0.04 eV at most and stayed below the highest saddle."], "states": {"about": "All of these are r²SCAN+rVV10's, unless a key names another method. An atom's number is its place in the cell, and a bonded neighbour is any atom within about 1.3 times the sum of the covalent radii, which at a saddle can be a mere contact. Energies count from the surface before the step, with any arriving gas far away. An imaginary wavenumber is from DFT's curvature along a direction that the optimiser's model gave, so its size is roughly a lower limit. Stiff vibrations are the harmonic ones above 1300 cm⁻¹, of the atoms around the reacting bonds alone. A slab's gap and edges are those of the whole thin slab at its k-points, surface states and underside included, so they aren't the material's own. Where a molecule has no bound empty level, its LUMO is a state of its box. The dipole is the whole cell's, and is positive where its positive end is on top. Bader's charges are from VASP's smooth valence density, in basins that critic2 found, and in tests lay up to 0.23 e from those of our DFT code (about 6% of Si's, and 10% of H's). ", "in_order": [{"state": "the surface before the step", "is": "a minimum", "lengths_Å": {"Si72–O70": 1.6}, "bonded_neighbours_Å": {"O70": "Si72 1.60, Si79 1.64", "Si72": "F94 1.58, F95 1.58, O60 1.59, O70 1.60"}, "bader_charges_e": {"O70": -1.61, "Si72": 3.27}, "gap_eV": {"r²SCAN+rVV10": 5.88, "HSE06-D3(BJ)": 7.01}, "band_edges_from_the_vacuum_eV": {"r²SCAN+rVV10": {"highest_filled": -8.13, "lowest_empty": -2.26}, "HSE06-D3(BJ)": {"highest_filled": -9.08, "lowest_empty": -2.07}}, "dipole_e_Å": -0.67, "angles_deg": {"Si72–O70–Si79": 126}}, {"state": "the first arriving gas", "is": "a molecule of HF", "lengths_Å": {"F97–H98": 0.92}, "stiff_vibrations_per_cm": [4055], "bonded_neighbours_Å": {"F97": "H98 0.92", "H98": "F97 0.92"}, "bader_charges_e": {"F97": -0.77, "H98": 0.77}, "homo_lumo_gap_eV": {"r²SCAN+rVV10": 9.72, "HSE06-D3(BJ)": 10.73}}, {"state": "the second arriving gas", "is": "a molecule of HF", "lengths_Å": {"F99–H100": 0.92}, "stiff_vibrations_per_cm": [4055], "bonded_neighbours_Å": {"F99": "H100 0.92", "H100": "F99 0.92"}, "bader_charges_e": {"F99": -0.77, "H100": 0.77}, "homo_lumo_gap_eV": {"r²SCAN+rVV10": 9.72, "HSE06-D3(BJ)": 10.73}}, {"state": "the adsorbed complex", "is": "a minimum off the path, the lowest that was found with the gas whole, which may lie at another site", "energy_eV": -0.96, "lengths_Å": {"F99–H98": 1.61, "F97–H98": 0.95, "F99–H100": 0.96, "H100–O63": 1.59, "F97–H96": 1.74}, "stiff_vibrations_per_cm": [3164, 3543], "bonded_neighbours_Å": {"O63": "Si48 1.64, Si74 1.70", "H96": "O91 0.98", "F97": "H98 0.95", "H98": "F97 0.95", "F99": "H100 0.96", "H100": "F99 0.96"}, "bader_charges_e": {"O63": -1.61, "H96": 0.72, "F97": -0.81, "H98": 0.8, "F99": -0.79, "H100": 0.77, "sum over the atoms from the gas": -0.04}, "gap_eV": {"r²SCAN+rVV10": 5.96, "HSE06-D3(BJ)": 7.11}, "dipole_e_Å": -0.85}, {"state": "the path's start", "is": "a minimum", "energy_eV": -0.76, "lengths_Å": {"Si72–F97": 2.93, "F99–H98": 1.68, "O70–H100": 1.74, "F97–H98": 0.94, "F99–H100": 0.94, "Si72–O70": 1.63}}, {"state": "the saddle", "is": "a saddle", "energy_eV": -0.36, "lengths_Å": {"Si72–F97": 1.89, "F99–H98": 1.15, "O70–H100": 1.23, "F97–H98": 1.14, "F99–H100": 1.12, "Si72–O70": 1.71}, "angles_deg": {"H98–F97–Si72": 115, "O70–Si72–F97": 83, "F97–H98–F99": 157, "H100–F99–H98": 85, "F99–H100–O70": 160, "Si72–O70–H100": 116}, "imaginary_wavenumber_per_cm": 675, "stiff_vibrations_per_cm": [1400, 1683, 2079], "bonded_neighbours_Å": {"O70": "H100 1.23, Si79 1.67, Si72 1.71", "Si72": "F94 1.60, F95 1.63, F97 1.89, O60 1.61, O70 1.71", "F97": "H98 1.14, Si72 1.89", "H98": "F97 1.14, F99 1.15", "F99": "H100 1.12, H98 1.15", "H100": "F99 1.12, O70 1.23"}, "bader_charges_e": {"O70": -1.57, "Si72": 3.29, "F97": -0.81, "H98": 0.74, "F99": -0.73, "H100": 0.71}, "gap_eV": {"r²SCAN+rVV10": 5.84, "HSE06-D3(BJ)": 6.97}, "dipole_e_Å": -0.63}, {"state": "intermediate 1", "is": "a minimum", "energy_eV": -0.7, "lengths_Å": {"Si72–F97": 1.64, "F99–H98": 0.95, "O70–H100": 1.01, "F97–H98": 2.49, "F99–H100": 1.59, "Si72–O70": 1.81}}, {"state": "the path's end", "is": "a minimum", "energy_eV": -0.95, "lengths_Å": {"Si72–F97": 1.57, "F99–H98": 0.95, "O70–H100": 0.98, "F97–H98": 2.89, "F99–H100": 1.74, "Si72–O70": 2.82}, "stiff_vibrations_per_cm": [3400, 3553], "bonded_neighbours_Å": {"O70": "H100 0.98, Si79 1.62", "Si72": "F97 1.57, F95 1.57, F94 1.58, O60 1.60", "F97": "Si72 1.57", "H98": "F99 0.95", "F99": "H98 0.95", "H100": "O70 0.98"}, "bader_charges_e": {"O70": -1.49, "Si72": 3.28, "F97": -0.83, "H98": 0.78, "F99": -0.81, "H100": 0.69}, "gap_eV": {"r²SCAN+rVV10": 5.93, "HSE06-D3(BJ)": 7.1}, "dipole_e_Å": -0.81}, {"state": "the surface after the step", "is": "a minimum", "lengths_Å": {"Si72–F97": 1.57, "O70–H100": 0.96, "Si72–O70": 2.84}, "stiff_vibrations_per_cm": [3827], "bonded_neighbours_Å": {"O70": "H100 0.96, Si79 1.63", "Si72": "F97 1.57, F95 1.57, F94 1.58, O60 1.60", "F97": "Si72 1.57", "H100": "O70 0.96"}, "bader_charges_e": {"O70": -1.47, "Si72": 3.28, "F97": -0.83, "H100": 0.67}, "gap_eV": {"r²SCAN+rVV10": 5.96, "HSE06-D3(BJ)": 7.09}, "band_edges_from_the_vacuum_eV": {"r²SCAN+rVV10": {"highest_filled": -8.14, "lowest_empty": -2.17}, "HSE06-D3(BJ)": {"highest_filled": -9.08, "lowest_empty": -1.99}}, "dipole_e_Å": -0.58}, {"state": "the leaving gas", "is": "a molecule of HF", "lengths_Å": {"F99–H98": 0.92}, "stiff_vibrations_per_cm": [4044], "bonded_neighbours_Å": {"H98": "F99 0.92", "F99": "H98 0.92"}, "bader_charges_e": {"H98": 0.75, "F99": -0.75}, "homo_lumo_gap_eV": {"r²SCAN+rVV10": 9.72, "HSE06-D3(BJ)": 10.72}}]}, "structures": {"about": "Positions in Å of the reacting groups and the atoms that hold them, with the vacuum along +z. The minima and saddles are r²SCAN+rVV10's. The slab is periodic in its plane, so two bonded atoms may be printed a cell apart.", "the path's start": "O60 8.15 6.04 13.09; O70 9.89 6.87 15.07; Si72 8.72 5.86 14.56; Si79 11.51 6.50 15.04; F94 7.56 5.84 15.62; F95 9.38 4.41 14.64; F97 7.47 8.50 14.84; H98 8.04 9.04 15.36; F99 9.43 9.18 16.30; H100 9.72 8.36 15.94", "the saddle": "O60 8.12 6.05 13.11; O70 9.97 7.01 15.16; Si72 8.58 6.15 14.66; Si79 11.56 6.48 15.09; F94 7.54 5.80 15.82; F95 9.37 4.73 14.73; F97 7.79 7.87 14.75; H98 8.36 8.63 15.38; F99 9.24 9.05 15.99; H100 9.78 8.11 15.66", "the path's end": "O60 7.93 6.00 13.08; O70 9.85 7.49 14.72; Si72 7.45 6.01 14.61; Si79 11.27 6.77 14.97; F94 6.04 5.31 14.74; F95 8.45 5.17 15.48; F97 7.21 7.42 15.24; H98 8.35 10.07 15.44; F99 8.79 9.56 16.10; H100 9.55 8.21 15.31"}, "run_times": ["search for the lowest product with the learned potential PET-MAD and D3(BJ), 3 runs (96 to 100 atoms): 391 to 661 s each on 16 vCPUs (AMD EPYC, Intel Xeon).", "relaxations with the learned potential PET-MAD and D3(BJ) (96 atoms): 519 s on 8 vCPUs (AMD EPYC).", "search for the step's paths with the learned potential PET-MAD and D3(BJ) (100 atoms): 4,809 s on 16 vCPUs (AMD EPYC).", "starts for a second search with the learned potential PET-MAD and D3(BJ) (100 atoms): 498 s on 8 vCPUs (AMD EPYC).", "searches for saddles and their ends with a learned potential, and not DFT (100 atoms): 69 s on one shared H100.", "single points on a second search's paths with the learned potential PET-MAD and D3(BJ) (100 atoms): 187 s on 4 vCPUs (Intel Xeon).", "first guesses at the step's saddles with the learned potential PET-MAD and D3(BJ) (98 atoms): 391 s on 16 vCPUs (AMD EPYC).", "relaxations with a learned potential, and not DFT (98 atoms): 53 s on one shared H100.", "checks of the proposed structures with the learned potential PET-MAD and D3(BJ) (98 atoms): 25 s on 8 vCPUs (Intel Xeon).", "search for adsorbed complexes with the learned potential PET-MAD and D3(BJ), 2 runs (100 atoms): 878 to 987 s each on 16 vCPUs (AMD EPYC).", "single points of a molecule or a capped cluster in HSE06-D3(BJ), ωB97M-V, r²SCAN+rVV10, in a triple-zeta basis, in PySCF, 7 runs (2 to 14 atoms): 7 to 100 s each on 8 vCPUs (AMD EPYC, Intel Xeon).", "CCSD(T) of a molecule or a capped cluster in a triple-zeta basis, with MP2 in a quadruple-zeta one, in PySCF, 3 runs (2 to 10 atoms): 5 to 92 s each on 8 vCPUs (AMD EPYC, Intel Xeon).", "CCSD(T) of a molecule or a capped cluster in a triple-zeta basis, with MP2 in a quadruple-zeta one, in PySCF, 4 runs (12 to 14 atoms): 242 to 512 s each on 16 vCPUs (AMD EPYC, Intel Xeon)."]}